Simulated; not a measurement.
{"formula": "Sc3Ir7B2", "space_group": "Cmmm", "property": "Bader charges", "method": {"name": "r²SCAN, with Bader's analysis of the density", "program": "our DFT code", "known_error": "In our tests on over 100 crystals, our DFT code's and VASP's mean charges of an element differed by 0.01 e in the median, and by about 0.3 e at most, in perchlorates, where our DFT code's match a calculation with all the electrons."}, "notes": ["Sites are numbered by element in the order of the structure's list, and are given only where an element's atoms differ by 0.05 e or more.", "A Bader charge is not an oxidation state: in a salt it's usually smaller, and in an alloy it also counts how the atoms share the space.", "Our own script averages the atoms' charges, and gives any maximum of the density on a bond between two like atoms of a non-metal or metalloid to those atoms.", "Electrons between the atoms, as in an electride, count as an atom's unless the density has a maximum there.", "The values leave out spin–orbit coupling."], "values": {"mean_charges_e": {"Sc": 1.69, "Ir": -0.76, "B": 0.13}, "charges_of_unlike_sites_e": {"Ir1": -0.47, "Ir2": -0.66, "Ir3": -0.69, "Ir4": -1.08}, "mean_basin_volumes_Å3": {"Sc": 9.7, "Ir": 19.0, "B": 5.4}}, "structure": {"cell": {"a": 4.086, "b": 20.617, "c": 4.102}, "sites": [["Sc", "2a", 0, 0, 0], ["Sc", "4i", 0, 0.1917, 0], ["Ir", "2c", 0.5, 0, 0.5], ["Ir", "4i", 0, 0.4068, 0], ["Ir", "4j", 0, 0.0966, 0.5], ["Ir", "4j", 0, 0.2934, 0.5], ["B", "4j", 0, 0.3913, 0.5]], "relaxed_in": "r²SCAN", "starting_structure": "a calculated one from the Alexandria database"}, "ground_state": {"method": "r²SCAN", "program": "our DFT code", "energy_above_hull_meV_per_atom": 107, "magnetic_order": "none"}, "run_times": {"this_property": ["Our DFT code, r²SCAN single point with Bader charges (12 atoms, 560 k-points): 31 s on 16 vCPUs (Intel Xeon)."]}}